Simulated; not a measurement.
{"formula": "Na3Y(CO3)3", "space_group": "Ama2", "property": "refractive index and optical absorption", "method": {"name": "r²SCAN by independent particles, moved to HSE06's gap, without excitons, local fields, phonons or spin–orbit coupling", "program": "dft", "known_error": "In our tests on 54 crystals with direct gaps over 1.2 eV, it missed the refractive index measured below the gap by 3% on average, while Abbe numbers were about a quarter too high, and absorption near the edge was often only half the measured."}, "notes": ["The onsets share the error of HSE06's gap. In our tests on 19 crystals other than halides to which it gave over 6 eV, HSE06 missed the measured gap, mostly an edge of absorption, by 0.65 eV on average, and was usually too narrow.", "The remaining notes are on the crystal's structure and ground state.", "The gap in r²SCAN is typically 20 to 30% too narrow, by our tests."], "structure": {"cell": {"a": 9.85, "b": 10.883, "c": 7.03}, "sites": [["Na", "4a", 0, 0, 0], ["Na", "4b", 0.25, 0.0189, 0.3154], ["Na", "4b", 0.25, 0.2967, 0.4292], ["Y", "4b", 0.25, 0.2281, 0.9279], ["C", "4b", 0.25, 0.0129, 0.7019], ["C", "8c", 0.0016, 0.293, 0.7553], ["O", "4b", 0.25, 0.0116, 0.888], ["O", "4b", 0.25, 0.1183, 0.6208], ["O", "4b", 0.25, 0.4126, 0.1079], ["O", "8c", 0.0135, 0.191, 0.8434], ["O", "8c", 0.1099, 0.3586, 0.732], ["O", "8c", 0.1139, 0.1686, 0.1957]], "relaxed_in": "r²SCAN", "starting_structure": "a measured one from the Crystallography Open Database"}, "values": {"refractive_index_at_long_wavelengths": 1.59, "electronic_permittivity": 2.53, "refractive_index_at_589_nm": 1.61, "refractive_index_at_589_nm_by_polarisation": {"along a": 1.61, "along b": 1.64, "along c": 1.57}, "birefringence_at_long_wavelengths": 0.061, "birefringence_at_589_nm": 0.064, "abbe_number": 60, "onset_of_direct_absorption_at_1_per_μm_eV": 7.19, "onset_above_band_gap_eV": 0.27, "onset_of_direct_absorption_at_10_per_μm_eV": 7.75, "direct_absorption_at_589_nm_per_μm": 0, "efficiency_of_an_ideal_solar_cell_0.5_μm_thick_by_direct_absorption_percent": 0.0}, "ground_state": {"method": "r²SCAN", "program": "dft", "energy_above_hull_meV_per_atom": 0, "magnetic_order": "none"}, "notes_on_the_results": {"notes": ["Every transition is moved up by 1.21 eV, which makes the least direct gap 6.92 eV, as in HSE06. That is also its band gap.", "The transition across r²SCAN's least direct gap, at Γ, is forbidden or nearly so: its Kane energy 2|p|²/m is under 0.01 eV. The first transition at that point whose mean Kane energy is 1 eV or more lies 1.52 eV higher.", "The polarisations' onsets lie close together: their spread, from where one reaches 1 per μm to where all do, is 0.05 eV.", "Up to 14 eV, the mean ε₂, smoothed, has a peak of 5.2 at 8.8 eV."]}, "run_times": {"this_property": ["HSE06 single point with band energies (32 atoms, 18 k-points, bands at 5 k-points): 56 s on 16 vCPUs (AMD EPYC).", "r²SCAN single point with independent-particle optics, 2 runs (32 atoms, 48 k-points): 44 s (1 k-point for the optics, 71 empty bands) and 10 min (102 empty bands) on 4 vCPUs (AMD EPYC).", "Together these used 59 vCPU-minutes."]}}